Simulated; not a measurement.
{"formula": "HoB12", "space_group": "Fm-3m", "property": "phonon-limited electrical resistivity", "method": {"name": "Harmonic phonons and their coupling to the electrons by linear response in r²SCAN, without spin–orbit coupling, and then the Boltzmann equation, whose result our own script scales to the converged plasma energy", "program": "our DFT code", "known_error": "In our tests it gave 0.35 to 1.6 times the measured resistivities of 37 compounds, and typically 0.85 times, but no crystal in those tests has 4f moments."}, "notes": ["The mesh of phonons stands for a supercell 13 Å wide. The electrons' smearing of 0.4 eV, with which the phonons were calculated, can hide a weak charge-density wave. For the sums over the Fermi surface, the phonons and their coupling were interpolated onto a much denser mesh.", "The wire is a square one along an edge of the cubic cell, whose walls scatter every electron diffusely. Wires in other directions may differ: in our two tests on cubic metals, they gave up to 7% more in NiAl, and about twice as much in ReO₃.", "The 4f moments of Ho, which would scatter the carriers too, are left out.", "In our tests on 20 superconductors, λ in r²SCAN was typically 1.5 times the value inferred from experiment.", "The remaining notes are on the crystal's structure and ground state.", "Ho is calculated as trivalent, with its 4f electrons held in the core, so their moment and levels are left out. Its PAW file is pslibrary's, regenerated with an added f projector that was set by agreement with VASP."], "caution": "Some of these results are doubtful; see the notes after them.", "structure": {"cell": {"a": 7.475}, "sites": [["Ho", "4a", 0, 0, 0], ["B", "48i", 0.5, 0.169, 0.169]], "relaxed_in": "r²SCAN", "starting_structure": "a calculated one from the Materials Project"}, "values": {"resistivity_300K_microohm_cm": 9.3, "resistivity_rise_300K_percent_per_K": 0.48, "resistivity_77K_microohm_cm": 0.81, "resistivity_of_8nm_wire_along_best_of_three_axes_300K_microohm_cm": 22, "current_weighted_mean_free_path_300K_nm": 21, "drude_lifetime_300K_fs": 18, "electronic_thermal_conductivity_by_wiedemann_franz_300K_W_per_m_K": 79, "plasma_energy_eV": 5.4, "root_mean_square_fermi_speed_1e6_m_per_s": 1.11, "states_of_both_spins_at_fermi_level_per_eV_per_atom": 0.07, "electron_phonon_coupling_lambda": 0.29, "transport_electron_phonon_coupling": 0.32, "phonon_energy_below_which_half_of_the_transport_coupling_lies_meV": 38, "phonon_energy_below_which_half_of_the_resistivity_at_77K_lies_meV": 16}, "measured": ["Measured: resistivity 15 μΩ cm (298 K)."], "ground_state": {"method": "r²SCAN", "program": "our DFT code", "energy_above_hull_meV_per_atom": 0, "magnetic_order_without_4f_moments": "none"}, "notes_on_the_results": {"notes": ["In μΩ cm, the resistivity is 1207 times the transport coupling, λ_tr, over the square of the plasma energy in eV, times 0.73 for how fully 300 K excites the phonons, and times 0.96 for the rest: the current favours the states that scatter least, and the bands change within kT of the Fermi level. The rise with temperature and the value at 77 K are by Ziman's formula, which at 77 K lay 10 to 80% above the full Boltzmann equation in our tests.", "The mean free path isn't scaled to the converged plasma energy, and its convergence with the mesh for the Fermi surface wasn't checked. With an eighth of the points on the mesh for the Fermi surface, the resistivity comes out 2% lower, and the wire's differs by 1%. The full mesh's density of states is within 3% of the converged one. The phonons' own mesh wasn't refined. At q = (0.5, 0.5, 0.5) in the reciprocal axes of the cell that is given, where a distortion would double the primitive cell, the phonons are merely interpolated, so an instability there could be missed."]}, "run_times": {"this_property": ["Our DFT code, r²SCAN single point, 2 runs (13 atoms): 4 s (5×5×5 k-mesh) and 9 s (1,024 k-points) on 4 vCPUs (AMD EPYC).", "Our DFT code, r²SCAN relaxation (13 atoms, 7×7×7 k-mesh, 3 steps): 9 s on 4 vCPUs (AMD EPYC).", "Our DFT code, r²SCAN DFPT electron–phonon coupling with its ground state, Boltzmann resistivity and Eliashberg equations (13 atoms, 432 k-points, 16-point q-mesh, 8,192-point fine k- and q-mesh): 14 min on 32 vCPUs (AMD EPYC).", "Together these used 7.5 vCPU-hours."]}}